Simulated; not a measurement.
{"formula": "Ti3Sn2O10", "space_group": "Cmm2", "property": "piezoelectric response", "method": {"name": "r²SCAN, from the Berry phases and stresses of strained cells, the Born charges and the vibrations at Γ, at 0 K", "program": "dft", "known_error": "In our tests of r²SCAN on three crystals like wurtzite, d₃₃ was 2 to 20% from the measured one, and a soft crystal's coefficients, or those whose electrons' and atoms' parts largely cancel, can be much further off."}, "notes": ["The values leave out spin–orbit coupling.", "The remaining notes are on the crystal's structure and ground state.", "The gap in r²SCAN is typically 20 to 30% too narrow, by our tests."], "values": {"largest_longitudinal_e_C_per_m2": null, "largest_longitudinal_d_pC_per_N": null, "largest_shear_d_pC_per_N": null, "size_of_hydrostatic_d_pC_per_N": null, "largest_longitudinal_g_mV_m_per_N": null, "largest_thickness_coupling_k2_percent": null, "largest_shear_thickness_coupling_k2_percent": null, "largest_clamped_film_e31f_C_per_m2": null, "largest_harvesting_figure_GPa": null, "e_C_per_m2": null, "d_pC_per_N": null}, "structure": {"cell": {"a": 6.591, "b": 6.597, "c": 15.296}, "sites": [["Ti", "2a", 0, 0, 0], ["Ti", "2a", 0, 0, 0.192], ["Ti", "2a", 0, 0, 0.3916], ["Ti", "2a", 0, 0, 0.591], ["Ti", "2b", 0, 0.5, 0.0917], ["Ti", "2b", 0, 0.5, 0.6894], ["Sn", "2a", 0, 0, 0.791], ["Sn", "2b", 0, 0.5, 0.2893], ["Sn", "2b", 0, 0.5, 0.4926], ["Sn", "2b", 0, 0.5, 0.8946], ["O", "4d", 0.297, 0, 0.3909], ["O", "4d", 0.2999, 0, 0.1869], ["O", "4d", 0.2999, 0, 0.5951], ["O", "4d", 0.3011, 0, 0.9993], ["O", "4d", 0.3088, 0, 0.7879], ["O", "4e", 0, 0.1876, 0.2906], ["O", "4e", 0, 0.1877, 0.4907], ["O", "4e", 0, 0.1913, 0.8978], ["O", "4e", 0, 0.1941, 0.0935], ["O", "4e", 0, 0.1994, 0.6858]], "relaxed_in": "r²SCAN", "starting_structure": "a calculated one from the Materials Project"}, "ground_state": {"method": "r²SCAN", "program": "dft", "energy_above_hull_meV_per_atom": 36, "magnetic_order": "none"}, "notes_on_the_results": {"notes": ["No reliable coefficients were found. A vibration at Γ is imaginary, at 73i cm⁻¹, so in r²SCAN the crystal would distort, unless zero-point motion or heat holds it. The response to a strain is given only at a minimum. That vibration's kinetic energy is 87% Ti. Moving the atoms along the vibration at 73i cm⁻¹ would lower the space group to Cm."]}, "run_times": {"this_property": ["r²SCAN DFPT Γ-point phonons, permittivity and Born charges with their ground state (30 atoms, 50 k-points, further k-points of its own for the field's response): 3.5 min on 16 vCPUs (AMD EPYC)."]}}